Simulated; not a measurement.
{"formula": "Ba3Cu4Al2", "space_group": "C2/m", "property": "plasma frequency and Fermi velocity", "method": {"name": "r²SCAN", "program": "The DFT code and BoltzTraP2 26.3.1", "known_error": "In our tests on 28 metals, its plasma frequencies missed the measured ones by 13% in the median and were mostly too high, most of all in the magnets Fe and FeSn, at 1.7 and 2.6 times the measured."}, "notes": ["BoltzTraP2 interpolated the bands from 1876 irreducible k-points. The sums over the Fermi surface are at 300 K, without spin–orbit coupling. The plasma frequency is Drude's, unscreened. All electrons are taken to have one mean free path λ, which isn't calculated. Correlations that make electrons heavier are left out."], "structure": {"cell": {"a": 11.759, "b": 4.341, "c": 9.346, "beta": 99.85}, "sites": [["Ba", "2a", 0, 0, 0], ["Ba", "4i", 0.3875, 0, 0.6104], ["Cu", "4i", 0.1241, 0, 0.6933], ["Cu", "4i", 0.2576, 0, 0.931], ["Al", "4i", 0.3094, 0, 0.2028]], "relaxed_in": "r²SCAN", "starting_structure": "a calculated one from the Alexandria database"}, "values": {"plasma_frequency_eV": 2.98, "rms_fermi_velocity_1e5_m_per_s": 3.67, "resistivity_times_mean_free_path_1e-16_ohm_m2": 23.4, "lowest_plasma_frequency_eV": 1.57, "highest_plasma_frequency_eV": 4.38, "resistivity_times_mean_free_path_along_best_axis_1e-16_ohm_m2": 13.1, "resistivity_times_mean_free_path_along_worst_axis_1e-16_ohm_m2": 56.8}, "ground_state": {"method": "r²SCAN", "program": "dft", "energy_above_hull_meV_per_atom": 44, "magnetic_order": "none"}, "notes_on_the_results": {"notes": ["The plasma frequency is 4.38 eV along b, 2.24 at 11° from the normal to the ab plane and 1.57 at 11° from a, with a root mean square of 2.98. On their own k-mesh, these sums have 0.66 states per eV and atom at the Fermi level.", "The resistivity times λ is 13.1 × 10⁻¹⁶ Ω m² along b, 29.2 at 10° from the normal to the ab plane and 56.8 at 10° from a, with a harmonic mean of 23.4."]}, "run_times": {"this_property": ["r²SCAN single point with band energies, 8 runs (9 atoms, 200 k-points): from 11 s (bands at 264 k-points) to 30 s (bands at 938 k-points) on 16 vCPUs (AMD EPYC), summing to 2.6 min.", "BoltzTraP2, band interpolation and Boltzmann transport, 4 runs (9 atoms, 6 bands): from 3 s (112 irreducible k-points) to 18 s (1,876 irreducible k-points) on 4 vCPUs (AMD EPYC), summing to 30 s.", "Together these used 44 vCPU-minutes."]}}